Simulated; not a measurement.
{"formula": "Ba6PtAg3", "space_group": "P2_1/c", "property": "orbital make-up of the electronic states", "method": {"name": "r²SCAN, with Löwdin's projections of the states", "program": "our DFT code", "known_error": "In our tests on 61 crystals, our DFT code and VASP agreed within 0.05 eV on a centre and 1 point on a share nine times in ten, but another choice of orbitals often changes a share by 10 to 60% of itself, and typically moves a centre by 0.1 eV, or by 0.3 for an early metal's d and 0.7 for a metal's p."}, "notes": ["Our DFT code projects the states on free atoms' orbitals, made orthogonal by Löwdin's method, and our own script averages over energy, so counts and shares are approximate.", "A shell's centre is the mean energy of the middle 80% of its filled states, over all its element's atoms, and its marks are the means around their 10% and 90% points. Its count includes its share of the bonds, so a formally empty shell has one too.", "Energies are from the Fermi level, and states are counted down to −12 eV, or −17 for Ba 5p. A shell may have gaps between its marks, so its centre is a mean and needn't be a level. Weight in a distant band can pull a mark far out, and the centre too.", "Densities of states are of both spins, and are converged to about 5%, except beside narrow peaks and in dips. Those at the Fermi level are averaged over about 0.1 eV, so beside a steep edge they take in its tail.", "The rest of the states lies in shells that aren't named, such as most elements' outer s, or in no orbital, as between the atoms. Most metals' empty p shells aren't projected on, so their neighbours' counts and shares take in part of that weight.", "The empty d shell of Ba is projected on for the shares, and not for the counts.", "The d shell of Ba is wide enough to take in part of the neighbours' states, so its weight at the Fermi level can be too high.", "These states are calculated without spin–orbit coupling, which would split Ba 5p and Pt 5d."], "structure": {"cell": {"a": 8.072, "b": 8.857, "c": 14.214, "beta": 122.9}, "sites": [["Ba", "4e", 0.0935, 0.0452, 0.2418], ["Ba", "4e", 0.2367, 0.6908, 0.0727], ["Ba", "4e", 0.3813, 0.1718, 0.0663], ["Pt", "2a", 0, 0, 0], ["Ag", "2d", 0.5, 0, 0.5], ["Ag", "4e", 0.3068, 0.1103, 0.757]], "relaxed_in": "r²SCAN", "starting_structure": "a calculated one from the Alexandria database"}, "values": {"filled_shells": {"Ba 5p": {"electrons_per_atom": 6.0, "centre_eV": -14.43, "lower_mark_eV": -14.6, "upper_mark_eV": -14.3}, "Pt 5d": {"electrons_per_atom": 9.5, "centre_eV": -3.15, "lower_mark_eV": -3.2, "upper_mark_eV": -3.0}, "Ag 4d": {"electrons_per_atom": 9.9, "centre_eV": -4.9, "lower_mark_eV": -5.2, "upper_mark_eV": -4.7}}, "states_at_the_fermi_level_per_eV_per_atom": 0.66, "mean_states_per_eV_per_atom_in_ranges_from_the_fermi_level": {"−1.5 to 0 eV": 0.47, "−0.3 to 0 eV": 0.67, "0 to 0.3 eV": 0.62, "0 to 1.5 eV": 1.28}, "shares_at_the_fermi_level_percent": {"Ba 5d": 65, "Pt 5d": 1, "Ag 4d": 1, "the rest": 33}, "states_at_the_fermi_level_per_eV_per_atom_of_its_element": {"Ba 5d": 0.72, "Pt 5d": 0.065, "Ag 4d": 0.017}}, "ground_state": {"method": "r²SCAN", "program": "our DFT code", "energy_above_hull_meV_per_atom": 50, "magnetic_order": "none"}, "notes_on_the_results": {"notes": ["Within 1.5 eV of the Fermi level the density of states, per eV and atom and averaged over about 0.1 eV, is highest (1.69) at +1.00 eV. Unaveraged, it is under 0.002, as in a gap or a very light band, from about −2.07 to −1.17 eV."]}, "run_times": {"this_property": ["Our DFT code, r²SCAN single point with density of states, 2 runs (20 atoms, 60 k-points, 384-point k-mesh for the density of states): 3.6 to 3.9 min each on 16 vCPUs (Intel Xeon).", "Of these, the runs added for the analysis of the shells (methods run: r²SCAN) used 58 vCPU-minutes.", "Of these, the runs added for the analysis of the Fermi level (methods run: r²SCAN) used 62 vCPU-minutes.", "A calculation may also rest on runs that weren't added for it."]}}